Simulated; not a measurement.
{"material": "HfSe₃ on ZrS₂", "family": "stacked monolayers of unlike semiconductors", "design": {"first": "ZrS2", "second": "HfSe3"}, "what": "The band offsets of one monolayer on another. The barrier for an electron is the second sheet's conduction edge less the first's, and for a hole the first's valence edge less the second's. Where a sheet's two faces are of different elements, the one named last faces the other sheet. A polar sheet's free structure may be given either way up. No sheet's stability was tested. Structures are Cartesian, in Å.", "method": "Each free sheet is relaxed in r²SCAN+rVV10 within its structure type, after a rough relaxation in PBEsol. Its band edges against the vacuum are HSE06's, with r²SCAN's shift by spin–orbit coupling. A slightly strained common cell, relaxed in r²SCAN+rVV10, adds the dipole that joining makes. It stands for a twisted or incommensurate stack, on which the spacing and binding depend. The sheets' mixing of states and screening of each other are left out, as are excitons, and an alloy is one ordered cell. All is in VASP, without spin polarisation.", "check_against_measurements": {"summary": "No barrier for electrons was scored against a measurement in this family. Five between dichalcogenides of Mo, W or Pt were missed by 0.07 eV on average (Baranowski 2017, Li 2021, Catanzaro 2023, Zhao 2024, Zhang 2025). The one that was found for another sheet, from MoS₂ into BN, is converted from two measurements for holes that disagree (Xing 2020, Huberich 2026), and the calculation is 1.3 eV under their mean. The barrier for holes failed its check, mostly through doubtful measurements that it missed by up to 2.8 eV, as from WSe₂ into SnS₂ (Zribi 2019). It was 0.4 to 0.5 eV too small into BN from three dichalcogenides (Ulstrup 2019, Sushko 2020, Magorrian 2022), and 0.4 too large from MoSe₂ into PbI₂ (Xiao 2020). From WS₂ into GaS it is 0.97 eV, against 0.58 for stoichiometric GaS and 0.92 for a sulphur-poor film (Lu 2021). The least change below is a guess from those misses. No binding energy was checked.", "properties": {"barrier for electrons": {"bar": "unchecked", "least_change_taken_as_resolved": "0.6 eV"}}, "failed": {"barrier for holes": "an error in a change of 1.12 eV, against a bar of 0.35 and 1.07 for predicting no change, mostly through three doubtful measurements among nine"}}, "caution": "Some of these results are doubtful; see the notes after them.", "first": {"name": "ZrS2", "formula": "ZrS2", "structure_type": "octahedra, like CdI₂", "edges_against_the_facing_vacuum_eV": {"r2SCAN": {"valence": -6.782, "conduction": -5.244}, "HSE06": {"valence": -7.099, "conduction": -5.074}, "HSE06_with_spin_orbit_shift": {"valence": -7.056, "conduction": -5.076}}, "edges_in_this_cell's_zone": ["Γ", "M"], "gap_eV": 1.981, "least_direct_gap_eV": 2.562, "vacuum_rise_from_far_to_facing_side_eV": -0.0, "before_relaxing": {"symbols": ["S", "Zr", "S"], "cell": [[3.6751, 0.0, 0.0], [-1.83755, 3.18273, 0.0], [0.0, 0.0, 16.900193]], "positions": [[-0.0, 2.12182, 7.0], [0.0, 0.0, 8.450097], [1.83755, 1.06091, 9.900193]]}, "relaxed": {"symbols": ["S", "Zr", "S"], "cell": [[3.678316, 0.0, 0.0], [-1.839158, 3.185515, 0.0], [0.0, 0.0, 16.88292]], "positions": [[-0.0, 2.123677, 7.0], [-0.0, 0.0, 8.44146], [1.839158, 1.061838, 9.88292]]}}, "second": {"name": "HfSe3", "formula": "HfSe3", "structure_type": "chains of trigonal prisms, like ZrSe₃", "edges_against_the_facing_vacuum_eV": {"r2SCAN": {"valence": -5.581, "conduction": -4.835}, "HSE06": {"valence": -5.812, "conduction": -4.623}, "HSE06_with_spin_orbit_shift": {"valence": -5.667, "conduction": -4.614}}, "edges_in_this_cell's_zone": ["Γ", "0.60 Å⁻¹ from Γ"], "gap_eV": 1.053, "least_direct_gap_eV": 1.245, "vacuum_rise_from_far_to_facing_side_eV": 0.0, "before_relaxing": {"symbols": ["Se", "Hf", "Se", "Se", "Hf", "Se", "Se", "Se"], "cell": [[3.7495, 0.0, 0.0], [0.0, 5.448172, 0.0], [0.0, 0.0, 20.192354]], "positions": [[2.812125, 4.730988, 7.0], [0.937375, 3.537263, 8.615598], [2.812125, 2.343537, 7.0], [2.812125, 3.537263, 10.597301], [2.812125, 0.813177, 11.576756], [0.937375, 0.813177, 9.595053], [0.937375, 5.067623, 13.192354], [0.937375, 2.006902, 13.192354]]}, "relaxed": {"symbols": ["Se", "Hf", "Se", "Se", "Hf", "Se", "Se", "Se"], "cell": [[3.722391, 0.0, 0.0], [0.0, 5.417273, 0.0], [0.0, 0.0, 20.156427]], "positions": [[2.791793, 4.696473, 7.0], [0.930598, 3.517202, 8.612925], [2.791793, 2.337931, 7.0], [2.791793, 3.517202, 10.576239], [2.791793, 0.808565, 11.543501], [0.930598, 0.808565, 9.580187], [0.930598, 5.046568, 13.156427], [0.930598, 1.987836, 13.156427]]}}, "alignment": "type II, with electrons in ZrS₂ and holes in HfSe₃, 0.73 eV apart", "barriers_from_first_into_second_eV": {"electron": 0.326, "hole": -1.253}, "stack": {"principal_strains": [[0.0186, -0.0021], [0.0021, -0.0176]], "spacing_A": 3.4, "rigid_binding_meV_per_A2": 15.17, "rise_of_second_sheet_by_the_dipole_eV": -0.136, "before_relaxing": {"symbols": ["S", "Zr", "S", "S", "Zr", "S", "S", "Zr", "S", "S", "Zr", "S", "S", "Zr", "S", "S", "Zr", "S", "S", "Zr", "S", "S", "Zr", "S", "S", "Zr", "S", "S", "Zr", "S", "Se", "Hf", "Se", "Se", "Hf", "Se", "Se", "Se", "Se", "Hf", "Se", "Se", "Hf", "Se", "Se", "Se", "Se", "Hf", "Se", "Se", "Hf", "Se", "Se", "Se", "Se", "Hf", "Se", "Se", "Hf", "Se", "Se", "Se", "Se", "Hf", "Se", "Se", "Hf", "Se", "Se", "Se", "Se", "Hf", "Se", "Se", "Hf", "Se", "Se", "Se"], "cell": [[6.472753, 0.0, 0.0], [-0.252513, 18.401212, 0.0], [0.0, 0.0, 26.378347]], "positions": [[4.113158, 14.720969, 7.0], [3.009115, 16.56109, 8.44146], [1.955574, 14.72097, 9.88292], [0.902033, 12.880848, 7.0], [-0.202011, 14.720969, 8.44146], [5.217202, 12.880848, 9.88292], [4.163661, 11.040727, 7.0], [3.059617, 12.880848, 8.44146], [2.006076, 11.040727, 9.88292], [0.952536, 9.200606, 7.0], [-0.151508, 11.040727, 8.44146], [5.267704, 9.200606, 9.88292], [4.214164, 7.360484, 7.0], [3.11012, 9.200606, 8.44146], [2.056579, 7.360485, 9.88292], [1.003038, 5.520363, 7.0], [-0.101005, 7.360485, 8.44146], [5.318207, 5.520364, 9.88292], [4.264666, 3.680242, 7.0], [3.160623, 5.520363, 8.44146], [2.107082, 3.680243, 9.88292], [1.053541, 1.840121, 7.0], [-0.050503, 3.680242, 8.44146], [5.368709, 1.840121, 9.88292], [4.315169, -0.0, 7.0], [3.211125, 1.840121, 8.44146], [2.157584, 0.0, 9.88292], [0.85153, 16.56109, 7.0], [0.0, 0.0, 8.44146], [5.166699, 16.561091, 9.88292], [6.605613, 10.545388, 19.378347], [0.242091, 12.74644, 17.765422], [4.708576, 11.880624, 19.378347], [5.657095, 11.213006, 15.802108], [3.478467, 12.746441, 14.834846], [4.536216, 14.279875, 16.79816], [1.4722, 11.880623, 13.22192], [5.484735, 13.612257, 13.22192], [4.490114, 7.478519, 19.378347], [4.599345, 9.679571, 17.765422], [2.593077, 8.813756, 19.378347], [3.541596, 8.146137, 15.802108], [1.362968, 9.679572, 14.834846], [2.420717, 11.213006, 16.79816], [5.829454, 8.813755, 13.22192], [3.369236, 10.545388, 13.22192], [2.374615, 4.411651, 19.378347], [2.483846, 6.612703, 17.765422], [0.477578, 5.746887, 19.378347], [1.426097, 5.079269, 15.802108], [5.720223, 6.612703, 14.834846], [0.305219, 8.146137, 16.79816], [3.713955, 5.746886, 13.22192], [1.253737, 7.478519, 13.22192], [6.73187, 1.344782, 19.378347], [0.368347, 3.545834, 17.765422], [4.834833, 2.680018, 19.378347], [5.783351, 2.0124, 15.802108], [3.604724, 3.545835, 14.834846], [4.662473, 5.079269, 16.79816], [1.598456, 2.680018, 13.22192], [5.610991, 4.411651, 13.22192], [4.363858, 16.679125, 19.378347], [4.725602, 0.478966, 17.765422], [2.466821, 18.014361, 19.378347], [3.415339, 17.346743, 15.802108], [1.489225, 0.478966, 14.834846], [2.546974, 2.0124, 16.79816], [5.703197, 18.014361, 13.22192], [3.495492, 1.344782, 13.22192], [2.248359, 13.612257, 19.378347], [2.357589, 15.813309, 17.765422], [0.351322, 14.947493, 19.378347], [1.29984, 14.279875, 15.802108], [5.593966, 15.813309, 14.834846], [0.178962, 17.346743, 16.79816], [3.587699, 14.947492, 13.22192], [1.12748, 16.679125, 13.22192]]}, "relaxed": {"symbols": ["S", "Zr", "S", "S", "Zr", "S", "S", "Zr", "S", "S", "Zr", "S", "S", "Zr", "S", "S", "Zr", "S", "S", "Zr", "S", "S", "Zr", "S", "S", "Zr", "S", "S", "Zr", "S", "Se", "Hf", "Se", "Se", "Hf", "Se", "Se", "Se", "Se", "Hf", "Se", "Se", "Hf", "Se", "Se", "Se", "Se", "Hf", "Se", "Se", "Hf", "Se", "Se", "Se", "Se", "Hf", "Se", "Se", "Hf", "Se", "Se", "Se", "Se", "Hf", "Se", "Se", "Hf", "Se", "Se", "Se", "Se", "Hf", "Se", "Se", "Hf", "Se", "Se", "Se"], "cell": [[6.472753, 0.0, 0.0], [-0.252513, 18.401212, 0.0], [0.0, 0.0, 26.443463]], "positions": [[4.117305, 14.731576, 7.01029], [3.007906, 16.558211, 8.441836], [1.946933, 14.711184, 9.869786], [0.908759, 12.891838, 7.007709], [6.270218, 14.718839, 8.438666], [5.207945, 12.869682, 9.857961], [4.169116, 11.049174, 7.004472], [3.057543, 12.876968, 8.432796], [1.997483, 11.031817, 9.852231], [0.960192, 9.210013, 7.0], [6.318392, 11.037802, 8.428128], [5.260876, 9.196969, 9.853222], [4.221726, 7.36656, 7.003239], [3.109386, 9.199506, 8.430581], [2.051306, 7.35512, 9.853932], [1.010223, 5.525139, 7.007636], [-0.102128, 7.362036, 8.425861], [5.315846, 5.520904, 9.858576], [4.275061, 3.686135, 7.010676], [3.16205, 5.52303, 8.434306], [2.104623, 3.679672, 9.866367], [1.06178, 1.846273, 7.015363], [6.422718, 3.679543, 8.439107], [5.364364, 1.836341, 9.876804], [4.323078, 0.008495, 7.016233], [3.211813, 1.840668, 8.440973], [2.149286, -0.004811, 9.873116], [0.857961, 16.569059, 7.01453], [-0.000248, -0.000472, 8.444341], [5.158154, 16.549026, 9.873114], [0.150893, 10.537944, 19.441401], [0.241866, 12.746912, 17.830674], [4.689712, 11.887688, 19.443179], [5.657768, 11.213201, 15.863708], [3.479916, 12.748986, 14.874079], [4.536098, 14.280896, 16.8424], [1.453106, 11.890887, 13.267645], [5.512459, 13.610633, 13.283937], [4.507993, 7.47079, 19.441489], [4.599231, 9.679425, 17.831435], [2.574085, 8.820629, 19.443323], [3.541969, 8.146042, 15.863493], [1.366201, 9.681016, 14.877875], [2.422516, 11.213858, 16.842817], [5.810779, 8.821595, 13.282068], [3.388251, 10.540561, 13.252229], [2.392296, 4.403796, 19.441644], [2.482935, 6.61258, 17.831324], [0.458458, 5.753636, 19.443155], [1.426713, 5.078726, 15.863161], [5.71713, 6.609094, 14.878382], [0.305782, 8.146101, 16.843649], [3.695554, 5.752374, 13.252676], [1.268526, 7.466608, 13.277262], [0.276989, 1.337079, 19.441396], [0.367717, 3.54533, 17.830637], [4.815795, 2.686743, 19.443304], [5.783514, 2.011835, 15.862961], [3.602466, 3.543615, 14.872039], [4.661245, 5.077739, 16.842683], [1.572614, 2.678454, 13.267614], [5.628694, 4.400044, 13.266151], [4.381786, 16.671645, 19.441727], [4.724911, 0.478938, 17.830425], [2.447941, 18.021426, 19.443463], [3.415776, 17.346675, 15.861936], [1.490966, 0.475398, 14.873037], [2.547479, 2.012011, 16.841355], [5.6868, 18.026311, 13.261584], [3.513437, 1.338989, 13.253816], [2.266225, 13.604643, 19.441694], [2.357572, 15.813481, 17.831077], [0.332241, 14.954341, 19.443152], [1.301465, 14.28124, 15.863161], [5.593997, 15.817641, 14.87502], [0.180053, 17.346916, 16.842534], [3.574315, 14.954255, 13.252436], [1.142877, 16.669564, 13.250538]]}}, "notes_on_the_results": {"warnings": ["One barrier is too near zero for this method to settle the type of alignment."]}, "run_times": ["r²SCAN+rVV10 relaxation of a free sheet in VASP, on 9×9 k-points (3 atoms): 298 s on 16 vCPUs (Intel Xeon).", "r²SCAN and HSE06 bands of a free sheet in VASP, on 12×12 k-points (3 atoms): 104 s on 16 vCPUs (Intel Xeon).", "r²SCAN bands of a free sheet with spin–orbit coupling in VASP, on 24×24 k-points (3 atoms): 201 s on 16 vCPUs (AMD EPYC).", "r²SCAN+rVV10 relaxation of a free sheet in VASP, on 9×6 k-points (8 atoms): 1,278 s on 16 vCPUs (Intel Xeon).", "r²SCAN and HSE06 bands of a free sheet in VASP, on 12×10 k-points (8 atoms): 581 s on 60 vCPUs (AMD EPYC).", "r²SCAN bands of a free sheet with spin–orbit coupling in VASP, on 12×10 k-points (8 atoms): 486 s on 60 vCPUs (Intel Xeon).", "r²SCAN+rVV10 search for the stack's spacing in VASP, on 4×2 k-points (78 atoms): 2,221 s on 60 vCPUs (AMD EPYC).", "r²SCAN+rVV10 relaxation of the stack in VASP, on 4×2 k-points (78 atoms): 2,649 s on 60 vCPUs (AMD EPYC).", "r²SCAN+rVV10 energy and dipole of the stack in VASP, on 4×2 k-points (78 atoms): 1,116 s on 60 vCPUs (AMD EPYC).", "r²SCAN+rVV10 energy and dipole of the stack's lower sheet in VASP, on 4×2 k-points (30 atoms): 418 s on 60 vCPUs (AMD EPYC).", "r²SCAN+rVV10 energy and dipole of the stack's upper sheet in VASP, on 4×2 k-points (48 atoms): 774 s on 60 vCPUs (AMD EPYC)."]}